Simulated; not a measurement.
{"formula": "K2BaIrO5", "space_group": "Immm", "property": "band gap", "method": {"name": "HSE06, without phonons or spin–orbit coupling", "program": "dft", "known_error": "In our one test on a magnet of a 4d or 5d metal HSE06's gap was about 2 eV wider than the measured one, and in 44 magnetic insulators of 3d metals it missed by 0.7 eV on average."}, "notes": ["Whether the gap is direct is judged in the zone of the magnetic cell, which is twice as large as the crystal's primitive cell and folds its bands.", "Spin–orbit coupling, which is left out, may change this gap.", "The remaining notes are on the crystal's structure and ground state.", "The magnetic orders were compared without spin–orbit coupling, which is strong on Ir, and can change which is lowest.", "r²SCAN can choose the wrong magnetic order, or give one to a crystal that really has none."], "values": {"band_gap_eV": 1.93, "gap_type": "indirect", "least_direct_gap_eV": 2.02, "band_gap_with_spin_orbit_eV": null}, "structure": {"cell": {"a": 3.855, "b": 5.936, "c": 12.557}, "sites": [["K", "4i", 0, 0, 0.2807], ["Ba", "2b", 0, 0.5, 0.5], ["Ir", "2d", 0.5, 0, 0.5], ["O", "2c", 0.5, 0.5, 0], ["O", "8l", 0, 0.2673, 0.1076]], "relaxed_in": "r²SCAN", "starting_structure": "a calculated one from the Alexandria database"}, "ground_state": {"method": "r²SCAN", "program": "dft", "energy_above_hull_meV_per_atom": 0, "band_gap_eV": 0.67, "band_gap_with_spin_orbit_eV": 0.55, "magnetic_order": "antiferromagnetic"}, "notes_on_the_results": {"notes": ["HSE06 with spin–orbit coupling isn't set up here for magnets. The change that the coupling makes in r²SCAN would leave a gap of 1.81 eV, but what it does to this partly filled shell there needn't hold in HSE06."]}, "run_times": {"this_property": ["HSE06 single point with band energies (18 atoms, 3×3×3 k-mesh, bands at 9 k-points, spin-polarised): 49 s on 16 vCPUs (Intel Xeon)."]}}